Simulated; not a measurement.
{"formula": "ErPdBi", "space_group": "F-43m", "property": "the elastic constants, and the bulk, shear and Young's moduli", "method": {"name": "small strains, starting from the crystal as relaxed in vdW-DF-cx", "program": "VASP 6.6.1", "run_in": "vdW-DF-cx", "as_run": ["VASP strained the relaxed crystal, in vdW-DF-cx."], "in_general": "The cell is strained slightly along each independent direction, its atoms are relaxed, and the elastic constants are read from the stresses, in the ground state's own method and magnetic order. The moduli are Hill's means for a dense polycrystal at 0 K. They say how a perfect crystal gives at first, and nothing of when it yields or breaks. Our DFT code, VASP or ABINIT gives the forces and stresses, and our own scripts fit the constants to them. Outside our DFT code they also relax the atoms, and they correct VASP's stress for its cutoff.", "caveats": ["Our PAW files hold the 4f electrons of Er in the core, as those of a trivalent ion, so its 4f moments and levels are left out unless a method treats that shell by name."]}, "notes": ["VASP strained the relaxed crystal, in vdW-DF-cx."], "structure": {"cell": {"a": 6.597}, "sites": [["Er", "4a", 0, 0, 0], ["Pd", "4c", 0.25, 0.25, 0.25], ["Bi", "4b", 0.5, 0.5, 0.5]], "relaxed_in": "vdW-DF-cx", "starting_structure": "a calculated one from the Materials Project"}, "values": {"bulk_modulus_in_GPa": 92, "shear_modulus_in_GPa": 42, "Young's_modulus_in_GPa": 109}, "notes_on_the_results": {"notes": ["Elastic constants in GPa (atoms relaxed under strains of about 2%): C₁₁ = 145, C₁₂ = 65.5, C₄₄ = 43.7.", "A polycrystal, by Hill's mean: bulk modulus 91.9 GPa, shear modulus 42.0 GPa, Young's modulus 109 GPa, Poisson's ratio 0.30."]}, "run_times": {"this_calculation": ["The learned potential PET-OMat, finite-difference Hessian to precondition DFT's relaxation, 2 runs (3 atoms): 10 s each on 4 vCPUs (AMD EPYC).", "VASP, vdW-DF-cx relaxation in a fixed cell for the elastic constants, 2 runs (3 atoms, 16×16×16 k-mesh): 6.1 min (2 steps) and 6.3 min (3 steps) on 16 vCPUs (AMD EPYC).", "Together these used 3.3 vCPU-hours."]}}